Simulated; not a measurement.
{"formula": "BiPdCl6", "space_group": "C2/m", "property": "electric field gradients and quadrupole couplings", "method": {"name": "r²SCAN+rVV10", "program": "dft", "known_error": "In our tests on 74 crystals, none a known magnet or with a U, 83 quadrupole couplings lay typically 10% from the measured ones, but small ones can be far off, and in four salts with nearly degenerate d orbitals Fe's Mössbauer splittings were mostly 1.6 to 3 times too large."}, "notes": ["The gradients are for atoms at rest. Vzz is the tensor's principal value of largest size. A coupling is the size of eQVzz/h, for the isotope's tabulated quadrupole moment Q (Stone, IAEA, INDC(NDS)-0833, 2021, and for Bi arXiv:2503.19488). A site's number counts its element's sites in the structure's order. The gradients are calculated with harder PAW data than usual, which can change the gradients at elements other than Bi by about a tenth.", "Spin–orbit coupling is left out, which can move the gradients at and beside Bi. In our tests it moved some heavy elements' by next to nothing, and Bi's in Bi₂Se₃ by over half.", "The gradients are those of the magnetic state, whose order, uneven filling of the orbitals or slight distortion can give a site a gradient or an asymmetry that the structure's symmetry forbids. Where it makes a site's atoms differ, the largest is given. An NQR line leaves out the hyperfine field of that order, which would split it.", "The remaining notes are on the crystal's structure and ground state.", "Without a U, the gap in r²SCAN+rVV10 of a compound with moments on an open d shell can be several times too narrow.", "r²SCAN+rVV10 can choose the wrong magnetic order, or give one to a crystal that really has none."], "caution": "Some of these results are doubtful; see the notes after them.", "values": {"sites": {"Bi": {"Vzz_1e21_V_per_m2": 14.6, "asymmetry": 0.7, "Vzz_axis": "at 85° to its shortest bond (to Cl)", "isotope": "209Bi", "quadrupole_coupling_size_MHz": 149, "highest_NQR_line_MHz": 23.8}, "Pd": {"Vzz_1e21_V_per_m2": null}, "Cl1": {"Vzz_1e21_V_per_m2": 19.6, "asymmetry": 0.92, "isotope": "35Cl", "quadrupole_coupling_size_MHz": 38.7, "highest_NQR_line_MHz": 21.9}, "Cl2": {"Vzz_1e21_V_per_m2": -14.6, "asymmetry": 0.71, "isotope": "35Cl", "quadrupole_coupling_size_MHz": 28.9, "highest_NQR_line_MHz": 15.6}}}, "structure": {"cell": {"a": 7.526, "b": 9.896, "c": 6.736, "beta": 111.34}, "sites": [["Bi", "2a", 0, 0, 0], ["Pd", "2c", 0, 0, 0.5], ["Cl", "4i", 0.2688, 0, 0.4098], ["Cl", "8j", 0.1412, 0.1727, 0.7794]], "relaxed_in": "r²SCAN+rVV10", "starting_structure": "a calculated one from the Alexandria database"}, "ground_state": {"method": "r²SCAN+rVV10", "program": "dft", "energy_above_hull_meV_per_atom": 106, "magnetic_order": "antiferromagnetic", "kind_of_order_is_decided_in_this_method": false}, "notes_on_the_results": {"notes": ["In 10²¹ V/m², Vzz comes out as +12.2 (asymmetry 0.19) at Pd. That isn't given as a value, since it's what is left of large parts that cancel, on which our codes have disagreed.", "By Löwdin's projections, Bi's p orbital along the axis of Vzz holds 0.58 electrons, and the two across it 0.61 each on average. These counts move charge from anions to cations, so they compare only between sites with like neighbours, and to about 0.03 electron. In our tests an imbalance of under 0.2 electron followed the gradient poorly.", "Where the asymmetry is near 1, Vzz's sign and axis say little.", "The remaining notes are on the crystal's structure and ground state.", "The magnetic order is undecided, since the orders that were compared may have ended in different structures or states.", "Against the structure on which the magnetic orders were first compared, the lowest one's relaxation strains the crystal by up to 3.5% and shifts atoms by up to 0.08 Å."]}, "run_times": {"this_property": ["r²SCAN+rVV10 single point with electric field gradients (16 atoms, 192 k-points, spin-polarised, 800 eV cutoff): 3.1 min on 16 vCPUs (Intel Xeon).", "r²SCAN+rVV10 single point (16 atoms, 192 k-points, spin-polarised): 48 s on 16 vCPUs (Intel Xeon).", "Together these used 63 vCPU-minutes."]}}